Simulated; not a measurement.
{"formula": "FeIr2Pd", "space_group": "R-3m", "property": "relaxed structure and formation energy", "method": {"name": "r²SCAN", "program": "our DFT code", "known_error": "On magnetic metals in our tests, it missed measured formation enthalpies by 0.08 eV per atom and volumes by 2% on average. Its competing phases and elements may have used any of our builds. Put on one zero, their energies agreed within 0.13 meV per atom in nine of ten, but about one magnetic run in fifty ended in another state."}, "notes": ["A learned potential took the relaxation's first steps, and DFT finished it. No distortion of lower symmetry was looked for, except any that an order of spins or orbitals brings, so the crystal may be unstable against one.", "The values with spin–orbit coupling rest on a further run, with no atom moved and the spins started along c. All the others leave it out. In our tests on six compounds, our DFT code and VASP differed by 0.01 eV per atom on average in the coupling's effect on the formation energy.", "The hull is built from a list of measured and predicted phases of these elements, in the same method. Most of those were relaxed by a learned potential and then loosely by DFT, which in a few left the potential's cell as it was.", "In our tests the cohesive energies of 22 transition metals missed by 0.4 eV per atom on average, and a compound carries its elements' errors in proportion.", "The states at the Fermi level are averaged over about 0.1 eV.", "The formation energy is relative to ferromagnetic bcc Fe, fcc Ir and fcc Pd (ferromagnetic in r²SCAN, unlike the real metal; the moments lower that metal by about 10 meV per Pd atom).", "Our list of phases has no other structure of this formula, so none was compared.", "r²SCAN puts the magnetic metals Cr, Fe and Co too low in energy beside many of their compounds, so one that has been made can seem unstable, most of all where that element is among its competing phases. In our tests, the formation energies of CoSb, Co₂P, Zr₂Co, HfCo₂, FeGe, FeSi and Cr₃Si lay about 0.1 to 0.2 eV per atom above measured ones, but those of Pt's alloys with Cr or Fe (CrPt₃, FePt, FePt₃ and Fe₃Pt) lay about as far below.", "r²SCAN can give a metal moments that are too large, or that the real one lacks, and can choose the wrong order."], "structure": {"cell": {"a": 2.716, "c": 26.106}, "sites": [["Fe", "3a", 0, 0, 0], ["Ir", "6c", 0, 0, 0.2549], ["Pd", "3b", 0, 0, 0.5]], "relaxed_in": "r²SCAN", "before_relaxation": {"source": "a calculated one from the Alexandria database", "space_group": "R-3m", "cell": {"a": 2.724, "c": 26.234}, "sites": [["Fe", "3a", 0, 0, 0], ["Ir", "6c", 0, 0, 0.2555], ["Pd", "3b", 0, 0, 0.5]]}}, "values": {"formation_energy_eV_per_atom": -0.017, "energy_above_hull_meV_per_atom": 114, "cohesive_energy_eV_per_atom": 5.77, "band_gap_eV": 0.0, "states_at_fermi_level_per_eV_per_atom": 1.1, "unenhanced_sommerfeld_coefficient_mJ_per_K2_per_mol_of_atoms": 2.59, "density_g_per_cm3": 16.33, "volume_Å3_per_atom": 13.9, "magnetic_order": "ferromagnetic", "kind_of_order_is_decided_in_this_method": true, "net_moment_μB_per_formula_unit": 3.08, "formation_energy_with_spin_orbit_eV_per_atom": -0.028, "band_gap_with_spin_orbit_eV": 0.0, "states_at_fermi_level_with_spin_orbit_per_eV_per_atom": 1.1, "dimensions_of_bonding": 3, "is_polar": false, "nearest_neighbours_Å": {"Fe–Ir": 2.58, "Pd–Pd": 2.72}, "neighbours": {"Fe": "6 Ir at 2.58 Å and 6 Fe at 2.72 Å [cuboctahedron]", "Ir": "3 Fe at 2.58 Å, 6 Ir at 2.72 Å and 3 Pd at 2.79 Å [cuboctahedron]", "Pd": "6 Pd at 2.72 Å and 6 Ir at 2.79 Å [cuboctahedron]"}, "lowest_mixture_of_other_formulas": [{"formula": "FeIr7", "space_group": "Fm-3m", "share_of_atoms": 0.429, "formation_energy_eV_per_atom": -0.071, "structure_is_from": "Alexandria"}, {"formula": "Fe2Pd7", "space_group": "Fmmm", "share_of_atoms": 0.321, "formation_energy_eV_per_atom": -0.157, "structure_is_by_analogy": true}, {"formula": "FeIr", "space_group": "Pm-3m", "share_of_atoms": 0.25, "formation_energy_eV_per_atom": -0.2, "structure_is_by_analogy": true}], "energy_above_that_mixture_meV_per_atom": 114}, "run_times": {"relaxation_and_ground_state": ["The learned potential PET-OMat, first guess at the structure, which DFT may not use (4 atoms): 13 s on 4 vCPUs (AMD EPYC).", "Our DFT code, r²SCAN single point, 8 runs: from 5 s (4 atoms, 675 k-points, light settings) to 10 s (4 atoms, 1,600 k-points, spin-polarised, light settings) on 4 vCPUs, summing to 59 s.", "Our DFT code, r²SCAN single point, 8 runs (spin-polarised): from 6 s (8 atoms, 392 k-points, light settings) to 2.2 min (16 atoms, 1,568 k-points) on 16 vCPUs, summing to 6.6 min.", "Our DFT code, r²SCAN relaxation (4 atoms, 784 k-points, spin-polarised, 5 steps): 15 s on 4 vCPUs (AMD EPYC).", "Our DFT code, r²SCAN relaxation, 6 runs (spin-polarised): from 18 s (4 atoms, 6,272 k-points, 5 steps) to 5.1 min (16 atoms, 1,568 k-points, 3 steps) on 16 vCPUs, summing to 9.2 min.", "Our DFT code, r²SCAN single point with band energies (4 atoms, 6,272 k-points, bands at 338 k-points, spin-polarised): 29 s on 16 vCPUs (Intel Xeon).", "Our DFT code, r²SCAN single point with density of states (4 atoms, 2,646 k-points, spin-polarised): 23 s on 16 vCPUs (Intel Xeon).", "Our DFT code, r²SCAN+SOC single point with density of states (4 atoms, 2,646 k-points): 27 s on 16 vCPUs (Intel Xeon).", "Together these used 4.7 vCPU-hours."]}}